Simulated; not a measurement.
{"material": "amorphous AlN on Ge₇Sn", "family": "amorphous insulators on silicon, germanium and other cubic channels", "design": {"channel": "Ge7Sn", "host": "Al", "guest": null, "share": 0.2, "nitrogen": 1}, "what": "one periodic stack of amorphous AlN and Ge₇Sn(001), with two interfaces", "formula": "Al95Sn12Ge76N105O", "method": "A stack is periodic, with two abrupt interfaces on Ge₇Sn(001), and has no native oxide, interlayer, hydrogen or fixed charge. The insulator has just enough extra anions to take the electrons of the faces' cut bonds. The channel is an unstrained, ordered cell of eight atoms, and not a random alloy. The insulator was melted and quenched between the faces by the learned potential PET-MAD, with every mass set to 25 u, under restraints that keep the channel whole, its back bonds free of anions, the anions apart and the film unpolarised. Then r²SCAN relaxed it for up to about eight steps at one k-point, with the channel's inner planes held, and lined up the two sides by the potentials at their atoms. The insulator's edges are medians over 6 cells of the glass alone, which PET-MAD quenched and r²SCAN relaxed. They are from PBE0 with 1/ε∞ of exact exchange, in one snapshot of PET-MAD's zero-point and 300 K vibrations. The channel's edges are HSE06's at r²SCAN's lattice, with the valence edge raised as spin–orbit coupling raises r²SCAN's. The code is our DFT code, but for the channel's lattice and spin–orbit shift and the glass's ε∞, which are VASP's.", "check_against_measurements": {"summary": "This method failed its check, against internal photoemission from one group on 12 channels and photoemission from seven groups on silicon. Between channels, a change in the insulator's conduction edge over the channel's valence edge was 0.68 eV off (root mean square), where 0.5 was allowed and predicting no change gives 0.70. A change of insulator was 0.69 eV off for electrons, against 0.64, and 0.87 for holes, against 0.92. Without silica, both were about twice as far off as predicting no change. Against internal photoemission, the conduction edges of insulators other than silica lay 0.5 eV too low on silicon, on average, and 0.5 eV too high on germanium. Barriers for holes were 0.7 eV too high on average, and Al₂O₃'s and HfO₂'s on silicon 0.9 to 2.3 eV too high. Nine of the alloy channels weren't compared, SiGe among them. The channel's gap, which the barrier for electrons subtracts, is unchecked, as are the density, the permittivity and the bonds.", "properties": {}}, "caveats": ["The potential feels no long-range field, and it sets where the ions near the interface end up, and so the interface's dipole. Melting eight pairs again in r²SCAN moved their mean barriers by up to 0.7 eV, and the standard errors leave that out.", "A stack has a gap if r²SCAN gives it over 0.3 eV at its one k-point. The others are averaged in, and the mean is unsound if they are the majority.", "By our own rule, a cell is partly crystallised if its cations' strongest Bragg peak is over half a perfect crystal's. Glassy ones have 0.15 to 0.4 of it, and some lie between.", "The hybrid's gaps of these glasses can miss those of real films by about 2 eV either way. Silica's is 9.9 eV against a measured 8.9 (Afanas'ev and Stesmans, 2000)."], "caution": "Some of these results are doubtful; see the notes after them.", "this_stack": {"electron_barrier_ev": null, "hole_barrier_ev": null, "r2scan_gap_at_one_k_point_ev": 0.024}, "mean_of_all_stacks": {"electron_barrier_ev": null, "hole_barrier_ev": null, "percent_with_a_gap": 0.0}, "partly_crystallised": false, "strongest_bragg_peak_of_the_cations": 0.298, "mean_atom_of_the_channel_faces": {"bonds_to_insulator_anions": 1.688, "bonds_to_insulator_cations": 0.375, "bonds_along_the_face": 0.375, "share_with_under_four_bonds": 0.062}, "largest_force_left_ev_angstrom": 0.141, "quench_ps": 13.8, "structure_from_learned_potential": {"lattice_angstrom": [[11.592, 0.0, 0.0], [0.0, 11.592, 0.0], [0.0, 0.0, 34.179]], "sites_fractional": [["Ge", 0.9693, 0.9165, 0.4413], ["Ge", 0.3062, 0.3169, 0.4298], ["Ge", 0.0484, 0.5264, 0.423], ["Ge", 0.247, 0.7444, 0.4261], ["Ge", 0.5636, 0.0575, 0.4319], ["Ge", 0.7462, 0.2443, 0.4307], ["Ge", 0.4701, 0.4587, 0.4216], ["Ge", 0.7216, 0.7728, 0.4229], ["Ge", 0.1439, 0.3754, 0.3825], ["Sn", 0.3714, 0.1218, 0.3942], ["Ge", 0.1123, 0.8587, 0.3842], ["Sn", 0.3842, 0.6285, 0.3798], ["Ge", 0.6259, 0.3643, 0.3835], ["Sn", 0.8947, 0.1074, 0.3926], ["Ge", 0.6213, 0.9043, 0.3786], ["Sn", 0.8648, 0.6219, 0.3873], ["Ge", 0.0066, 0.2512, 0.3432], ["Ge", 0.2405, 0.9951, 0.3439], ["Ge", 0.9937, 0.7447, 0.3392], ["Ge", 0.2498, 0.5005, 0.3371], ["Ge", 0.4965, 0.2435, 0.3414], ["Ge", 0.7598, 0.0083, 0.3389], ["Ge", 0.5111, 0.7643, 0.3383], ["Ge", 0.7438, 0.4924, 0.3405], ["Ge", 0.125, 0.125, 0.2982], ["Ge", 0.375, 0.375, 0.2982], ["Ge", 0.125, 0.625, 0.2982], ["Ge", 0.375, 0.875, 0.2982], ["Ge", 0.625, 0.125, 0.2982], ["Ge", 0.875, 0.375, 0.2982], ["Ge", 0.625, 0.625, 0.2982], ["Ge", 0.875, 0.875, 0.2982], ["Ge", 0.0041, 0.9959, 0.2572], ["Ge", 0.2459, 0.2541, 0.2572], ["Ge", 0.0041, 0.4959, 0.2572], ["Ge", 0.2459, 0.7541, 0.2572], ["Ge", 0.5041, 0.9959, 0.2572], ["Ge", 0.7459, 0.2541, 0.2572], ["Ge", 0.5041, 0.4959, 0.2572], ["Ge", 0.7459, 0.7541, 0.2572], ["Ge", 0.125, 0.375, 0.2134], ["Sn", 0.375, 0.125, 0.2134], ["Ge", 0.125, 0.875, 0.2134], ["Sn", 0.375, 0.625, 0.2134], ["Ge", 0.625, 0.375, 0.2134], ["Sn", 0.875, 0.125, 0.2134], ["Ge", 0.625, 0.875, 0.2134], ["Sn", 0.875, 0.625, 0.2134], ["Ge", 0.0041, 0.2541, 0.1696], ["Ge", 0.2459, 0.9959, 0.1696], ["Ge", 0.0041, 0.7541, 0.1696], ["Ge", 0.2459, 0.4959, 0.1696], ["Ge", 0.5041, 0.2541, 0.1696], ["Ge", 0.7459, 0.9959, 0.1696], ["Ge", 0.5041, 0.7541, 0.1696], ["Ge", 0.7459, 0.4959, 0.1696], ["Ge", 0.125, 0.125, 0.1286], ["Ge", 0.375, 0.375, 0.1286], ["Ge", 0.125, 0.625, 0.1286], ["Ge", 0.375, 0.875, 0.1286], ["Ge", 0.625, 0.125, 0.1286], ["Ge", 0.875, 0.375, 0.1286], ["Ge", 0.625, 0.625, 0.1286], ["Ge", 0.875, 0.875, 0.1286], ["Ge", 0.9943, 0.0072, 0.0869], ["Ge", 0.2569, 0.2437, 0.0872], ["Ge", 0.0053, 0.4938, 0.0849], ["Ge", 0.2436, 0.7561, 0.0872], ["Ge", 0.508, 0.9913, 0.0864], ["Ge", 0.7366, 0.2647, 0.0873], ["Ge", 0.4938, 0.5021, 0.0888], ["Ge", 0.7579, 0.7471, 0.088], ["Ge", 0.1301, 0.3608, 0.0457], ["Sn", 0.3908, 0.1232, 0.0385], ["Ge", 0.1252, 0.8861, 0.0471], ["Sn", 0.3674, 0.624, 0.0414], ["Ge", 0.613, 0.3866, 0.0442], ["Sn", 0.8541, 0.1356, 0.0411], ["Ge", 0.6382, 0.8701, 0.0464], ["Sn", 0.8756, 0.6213, 0.037], ["Ge", 0.0201, 0.2305, 0.0001], ["Ge", 0.2318, 0.0131, 0.9982], ["Ge", 0.979, 0.8014, 0.0023], ["Ge", 0.2611, 0.4605, 0.0001], ["Ge", 0.4926, 0.2813, 0.9931], ["Ge", 0.7432, 0.9912, 0.9955], ["Ge", 0.5485, 0.7156, 0.0082], ["Ge", 0.6851, 0.5434, 0.0021], ["N", 0.0122, 0.9536, 0.6471], ["N", 0.28, 0.8499, 0.6322], ["Al", 0.4595, 0.6496, 0.717], ["Al", 0.191, 0.2915, 0.8671], ["Al", 0.5397, 0.3006, 0.5526], ["Al", 0.8306, 0.3452, 0.7634], ["N", 0.4691, 0.5155, 0.4695], ["N", 0.3038, 0.9491, 0.8626], ["Al", 0.0438, 0.052, 0.6018], ["Al", 0.7985, 0.5545, 0.8266], ["Al", 0.9904, 0.4985, 0.7699], ["Al", 0.315, 0.7018, 0.5425], ["N", 0.2945, 0.7185, 0.9089], ["Al", 0.0704, 0.2344, 0.7327], ["Al", 0.6254, 0.7088, 0.6526], ["Al", 0.7424, 0.6572, 0.5795], ["N", 0.9932, 0.3246, 0.7736], ["Al", 0.427, 0.4631, 0.8555], ["Al", 0.3354, 0.0433, 0.9063], ["N", 0.7996, 0.302, 0.4768], ["Al", 0.5969, 0.4211, 0.8064], ["N", 0.1457, 0.8265, 0.7115], ["N", 0.5938, 0.6939, 0.598], ["Al", 0.3154, 0.202, 0.6894], ["Al", 0.2004, 0.9683, 0.7324], ["N", 0.4856, 0.2391, 0.6851], ["Al", 0.6202, 0.1344, 0.9162], ["Al", 0.7468, 0.7285, 0.5009], ["Al", 0.4251, 0.4953, 0.7696], ["N", 0.0112, 0.7123, 0.5194], ["N", 0.2999, 0.0834, 0.5044], ["Al", 0.2763, 0.2903, 0.7841], ["Al", 0.2759, 0.2268, 0.5991], ["Al", 0.3293, 0.6893, 0.6396], ["N", 0.2056, 0.0805, 0.596], ["N", 0.7875, 0.5128, 0.5975], ["Al", 0.6895, 0.9771, 0.6454], ["N", 0.5555, 0.1876, 0.5132], ["Al", 0.9688, 0.7343, 0.9115], ["Al", 0.207, 0.6774, 0.7187], ["Al", 0.0405, 0.2835, 0.5617], ["N", 0.5046, 0.5502, 0.8165], ["N", 0.7751, 0.3036, 0.6461], ["N", 0.4134, 0.489, 0.7131], ["Al", 0.9957, 0.7432, 0.733], ["Al", 0.2285, 0.5928, 0.7883], ["N", 0.7285, 0.6994, 0.8215], ["Al", 0.1431, 0.8717, 0.6593], ["Al", 0.7751, 0.4417, 0.5488], ["Al", 0.7279, 0.7923, 0.8669], ["N", 0.1801, 0.2028, 0.8215], ["Al", 0.2141, 0.5045, 0.5723], ["N", 0.2849, 0.9579, 0.778], ["N", 0.7387, 0.8318, 0.6634], ["Al", 0.2423, 0.9408, 0.4923], ["Al", 0.214, 0.2206, 0.5109], ["Al", 0.103, 0.602, 0.4959], ["N", 0.9373, 0.0842, 0.819], ["N", 0.8681, 0.7524, 0.594], ["Al", 0.4752, 0.9174, 0.8589], ["Al", 0.5526, 0.8155, 0.5596], ["Al", 0.3347, 0.8078, 0.7893], ["N", 0.7051, 0.8497, 0.5359], ["N", 0.7637, 0.1992, 0.8841], ["N", 0.9723, 0.5627, 0.9162], ["N", 0.9593, 0.207, 0.6914], ["Al", 0.5862, 0.9641, 0.7854], ["N", 0.0573, 0.8143, 0.9529], ["N", 0.9601, 0.202, 0.6015], ["N", 0.6962, 0.499, 0.9516], ["Al", 0.404, 0.9043, 0.6643], ["Al", 0.9574, 0.4733, 0.8681], ["N", 0.0636, 0.9563, 0.4828], ["N", 0.5408, 0.4435, 0.6286], ["Al", 0.2183, 0.8063, 0.8655], ["Al", 0.8824, 0.5439, 0.6832], ["N", 0.0971, 0.0917, 0.9809], ["Al", 0.9202, 0.2171, 0.9002], ["N", 0.9813, 0.4497, 0.6511], ["Al", 0.5071, 0.1784, 0.8408], ["Al", 0.9492, 0.3466, 0.4959], ["Al", 0.4836, 0.8081, 0.476], ["N", 0.8038, 0.0662, 0.5121], ["N", 0.7188, 0.5886, 0.5259], ["N", 0.7117, 0.0791, 0.6853], ["N", 0.1399, 0.6393, 0.4443], ["N", 0.8, 0.9291, 0.8562], ["Al", 0.08, 0.5814, 0.6493], ["Al", 0.0477, 0.7276, 0.8203], ["Al", 0.9702, 0.0709, 0.513], ["Al", 0.8067, 0.9631, 0.5608], ["N", 0.2545, 0.1874, 0.9094], ["Al", 0.4587, 0.0628, 0.515], ["N", 0.9385, 0.4062, 0.5475], ["Al", 0.2724, 0.0633, 0.82], ["Al", 0.5744, 0.6914, 0.7999], ["Al", 0.9432, 0.4802, 0.5972], ["N", 0.4909, 0.8443, 0.8075], ["O", 0.0178, 0.4723, 0.4731], ["Al", 0.0208, 0.2272, 0.817], ["Al", 0.6436, 0.8534, 0.9333], ["N", 0.5328, 0.2757, 0.9383], ["N", 0.4627, 0.7406, 0.6719], ["N", 0.1983, 0.3317, 0.5654], ["Al", 0.4598, 0.3113, 0.6357], ["N", 0.3578, 0.3545, 0.9782], ["Al", 0.5296, 0.0665, 0.5967], ["N", 0.2959, 0.3122, 0.6481], ["N", 0.7996, 0.7367, 0.9138], ["N", 0.7187, 0.5745, 0.6747], ["N", 0.6673, 0.0089, 0.9491], ["N", 0.4596, 0.9588, 0.5636], ["N", 0.3362, 0.68, 0.7532], ["N", 0.2951, 0.4068, 0.8854], ["N", 0.7161, 0.0529, 0.5974], ["Al", 0.1141, 0.1604, 0.9316], ["N", 0.2251, 0.8494, 0.541], ["N", 0.9954, 0.0688, 0.9073], ["N", 0.3367, 0.6115, 0.5924], ["N", 0.8549, 0.4855, 0.7358], ["N", 0.821, 0.8533, 0.4591], ["Al", 0.5516, 0.0953, 0.6897], ["N", 0.5433, 0.0632, 0.7434], ["Al", 0.489, 0.5489, 0.5913], ["N", 0.6246, 0.727, 0.4623], ["Al", 0.0556, 0.4543, 0.9423], ["N", 0.0445, 0.2144, 0.5107], ["N", 0.709, 0.2969, 0.5592], ["Al", 0.7887, 0.2159, 0.691], ["N", 0.0973, 0.6101, 0.7534], ["Al", 0.6979, 0.45, 0.6376], ["N", 0.8333, 0.7202, 0.7394], ["N", 0.884, 0.9214, 0.9856], ["N", 0.2952, 0.4472, 0.798], ["Al", 0.5734, 0.4368, 0.9245], ["N", 0.6326, 0.1075, 0.8145], ["N", 0.3239, 0.0386, 0.7019], ["Al", 0.3901, 0.0624, 0.7545], ["N", 0.5875, 0.6405, 0.7486], ["Al", 0.7743, 0.0785, 0.8402], ["N", 0.492, 0.0749, 0.885], ["N", 0.4544, 0.214, 0.5923], ["Al", 0.7812, 0.2093, 0.5994], ["Al", 0.7769, 0.8504, 0.7164], ["Al", 0.7538, 0.0519, 0.7376], ["Al", 0.957, 0.9614, 0.8612], ["Al", 0.9894, 0.6868, 0.57], ["N", 0.5351, 0.3487, 0.7643], ["N", 0.9783, 0.8312, 0.7865], ["Al", 0.9467, 0.2947, 0.6475], ["Al", 0.2803, 0.4331, 0.687], ["Al", 0.7233, 0.3409, 0.8595], ["N", 0.5522, 0.3398, 0.8548], ["N", 0.192, 0.516, 0.9564], ["Al", 0.5136, 0.3695, 0.7125], ["N", 0.4861, 0.4588, 0.5435], ["N", 0.2259, 0.5899, 0.6724], ["N", 0.9757, 0.9732, 0.5584], ["Al", 0.7297, 0.6002, 0.7299], ["N", 0.0775, 0.5771, 0.5943], ["N", 0.7504, 0.217, 0.7453], ["N", 0.0471, 0.8149, 0.8702], ["N", 0.5376, 0.7636, 0.9593], ["N", 0.9754, 0.6839, 0.6747], ["N", 0.0178, 0.3173, 0.8681], ["Al", 0.2175, 0.8141, 0.9432], ["N", 0.3917, 0.1667, 0.8002], ["Al", 0.6017, 0.1997, 0.7683], ["N", 0.0832, 0.071, 0.7404], ["Al", 0.9963, 0.9762, 0.9521], ["N", 0.4695, 0.7241, 0.5235], ["Al", 0.2905, 0.9472, 0.5808], ["N", 0.7154, 0.9106, 0.7643], ["N", 0.2306, 0.2883, 0.7279], ["N", 0.2795, 0.336, 0.4809], ["N", 0.7532, 0.4034, 0.8075], ["N", 0.2814, 0.9553, 0.9508], ["Al", 0.7104, 0.9498, 0.492], ["N", 0.3268, 0.8371, 0.4595], ["N", 0.5696, 0.8148, 0.8861], ["N", 0.24, 0.5666, 0.522], ["N", 0.5499, 0.9648, 0.477], ["Al", 0.8927, 0.796, 0.6443], ["Al", 0.5574, 0.5817, 0.5089], ["N", 0.4631, 0.5444, 0.9077], ["Al", 0.7996, 0.5738, 0.9191], ["N", 0.7907, 0.4784, 0.8762], ["Al", 0.4724, 0.707, 0.9138], ["Al", 0.8143, 0.7994, 0.7877], ["Al", 0.3556, 0.3059, 0.9257], ["N", 0.2174, 0.7232, 0.8203], ["N", 0.8872, 0.9689, 0.7246], ["N", 0.0136, 0.2937, 0.9482], ["N", 0.5235, 0.9958, 0.6472], ["Al", 0.7148, 0.2044, 0.5136], ["N", 0.9653, 0.5686, 0.8226], ["Al", 0.3573, 0.4596, 0.5045], ["Al", 0.2959, 0.5496, 0.9154], ["Al", 0.9858, 0.0467, 0.6934], ["Al", 0.9744, 0.9896, 0.7718], ["Al", 0.0621, 0.8607, 0.5289]]}, "structure_after_r2scan": {"lattice_angstrom": [[11.592, 0.0, 0.0], [0.0, 11.592, 0.0], [0.0, 0.0, 34.179]], "sites_fractional": [["Ge", 0.9612, 0.9215, 0.442], ["Ge", 0.3076, 0.3152, 0.4297], ["Ge", 0.0442, 0.5305, 0.4231], ["Ge", 0.2408, 0.7496, 0.4274], ["Ge", 0.557, 0.128, 0.4585], ["Ge", 0.7419, 0.2553, 0.4318], ["Ge", 0.4668, 0.4594, 0.4217], ["Ge", 0.708, 0.789, 0.4224], ["Ge", 0.1383, 0.3716, 0.3827], ["Sn", 0.4071, 0.0978, 0.3912], ["Ge", 0.1117, 0.8673, 0.3828], ["Sn", 0.3757, 0.634, 0.3798], ["Ge", 0.6256, 0.3734, 0.3815], ["Sn", 0.8831, 0.109, 0.392], ["Ge", 0.5963, 0.9135, 0.3774], ["Sn", 0.8592, 0.6326, 0.3871], ["Ge", 0.0031, 0.248, 0.3429], ["Ge", 0.2455, 0.9978, 0.3433], ["Ge", 0.996, 0.7475, 0.3393], ["Ge", 0.2478, 0.4972, 0.3381], ["Ge", 0.5013, 0.2465, 0.3406], ["Ge", 0.751, 0.0035, 0.3393], ["Ge", 0.509, 0.7602, 0.3374], ["Ge", 0.7466, 0.4968, 0.3397], ["Ge", 0.125, 0.125, 0.2982], ["Ge", 0.375, 0.375, 0.2982], ["Ge", 0.125, 0.625, 0.2982], ["Ge", 0.375, 0.875, 0.2982], ["Ge", 0.625, 0.125, 0.2982], ["Ge", 0.875, 0.375, 0.2982], ["Ge", 0.625, 0.625, 0.2982], ["Ge", 0.875, 0.875, 0.2982], ["Ge", 0.0041, 0.9959, 0.2572], ["Ge", 0.2459, 0.2541, 0.2572], ["Ge", 0.0041, 0.4959, 0.2572], ["Ge", 0.2459, 0.7541, 0.2572], ["Ge", 0.5041, 0.9959, 0.2572], ["Ge", 0.7459, 0.2541, 0.2572], ["Ge", 0.5041, 0.4959, 0.2572], ["Ge", 0.7459, 0.7541, 0.2572], ["Ge", 0.125, 0.375, 0.2134], ["Sn", 0.375, 0.125, 0.2134], ["Ge", 0.125, 0.875, 0.2134], ["Sn", 0.375, 0.625, 0.2134], ["Ge", 0.625, 0.375, 0.2134], ["Sn", 0.875, 0.125, 0.2134], ["Ge", 0.625, 0.875, 0.2134], ["Sn", 0.875, 0.625, 0.2134], ["Ge", 0.0041, 0.2541, 0.1696], ["Ge", 0.2459, 0.9959, 0.1696], ["Ge", 0.0041, 0.7541, 0.1696], ["Ge", 0.2459, 0.4959, 0.1696], ["Ge", 0.5041, 0.2541, 0.1696], ["Ge", 0.7459, 0.9959, 0.1696], ["Ge", 0.5041, 0.7541, 0.1696], ["Ge", 0.7459, 0.4959, 0.1696], ["Ge", 0.125, 0.125, 0.1286], ["Ge", 0.375, 0.375, 0.1286], ["Ge", 0.125, 0.625, 0.1286], ["Ge", 0.375, 0.875, 0.1286], ["Ge", 0.625, 0.125, 0.1286], ["Ge", 0.875, 0.375, 0.1286], ["Ge", 0.625, 0.625, 0.1286], ["Ge", 0.875, 0.875, 0.1286], ["Ge", 0.9948, 0.0066, 0.0868], ["Ge", 0.2551, 0.2448, 0.0871], ["Ge", 0.005, 0.493, 0.0852], ["Ge", 0.2436, 0.7548, 0.0871], ["Ge", 0.5066, 0.9916, 0.0865], ["Ge", 0.7369, 0.2635, 0.0875], ["Ge", 0.4916, 0.5019, 0.0886], ["Ge", 0.757, 0.7484, 0.0882], ["Ge", 0.1263, 0.359, 0.0453], ["Sn", 0.3849, 0.1195, 0.0384], ["Ge", 0.1231, 0.8833, 0.0471], ["Sn", 0.3624, 0.6206, 0.0404], ["Ge", 0.6093, 0.3829, 0.0449], ["Sn", 0.8515, 0.1317, 0.0411], ["Ge", 0.6352, 0.8689, 0.0469], ["Sn", 0.876, 0.6213, 0.0377], ["Ge", 0.0154, 0.227, 0.9998], ["Ge", 0.2257, 0.0093, 0.9981], ["Ge", 0.9769, 0.7994, 0.0026], ["Ge", 0.2554, 0.4578, 0.9994], ["Ge", 0.4868, 0.2784, 0.994], ["Ge", 0.7395, 0.9861, 0.9957], ["Ge", 0.5462, 0.7129, 0.0089], ["Ge", 0.6883, 0.5377, 0.0043], ["N", 0.0007, 0.9467, 0.6463], ["N", 0.269, 0.8457, 0.6326], ["Al", 0.4501, 0.6423, 0.7172], ["Al", 0.1861, 0.2881, 0.8663], ["Al", 0.534, 0.3037, 0.553], ["Al", 0.8217, 0.3391, 0.763], ["N", 0.4628, 0.5184, 0.4691], ["N", 0.2966, 0.9435, 0.8624], ["Al", 0.0326, 0.0487, 0.6015], ["Al", 0.79, 0.5476, 0.8265], ["Al", 0.9815, 0.4927, 0.7693], ["Al", 0.3075, 0.702, 0.5423], ["N", 0.2922, 0.7132, 0.9089], ["Al", 0.0604, 0.2287, 0.7318], ["Al", 0.6155, 0.7041, 0.6528], ["Al", 0.7307, 0.658, 0.5784], ["N", 0.9849, 0.319, 0.7729], ["Al", 0.4333, 0.4572, 0.8593], ["Al", 0.3289, 0.0387, 0.9061], ["N", 0.7942, 0.3162, 0.4774], ["Al", 0.5878, 0.4128, 0.8059], ["N", 0.1354, 0.8208, 0.7115], ["N", 0.5834, 0.6919, 0.5975], ["Al", 0.3073, 0.194, 0.6886], ["Al", 0.1907, 0.9617, 0.7325], ["N", 0.4777, 0.2336, 0.684], ["Al", 0.6137, 0.1266, 0.9164], ["Al", 0.7374, 0.73, 0.4993], ["Al", 0.4117, 0.4847, 0.7699], ["N", 0.0006, 0.7135, 0.5197], ["N", 0.2923, 0.0872, 0.5077], ["Al", 0.2642, 0.2827, 0.7831], ["Al", 0.2648, 0.2238, 0.599], ["Al", 0.3203, 0.6844, 0.6398], ["N", 0.195, 0.0766, 0.5963], ["N", 0.782, 0.5165, 0.5963], ["Al", 0.6806, 0.9711, 0.6466], ["N", 0.5466, 0.1921, 0.5089], ["Al", 0.9624, 0.7301, 0.9118], ["Al", 0.1976, 0.6716, 0.7181], ["Al", 0.03, 0.2809, 0.5615], ["N", 0.493, 0.5408, 0.8161], ["N", 0.766, 0.2987, 0.645], ["N", 0.4059, 0.481, 0.7125], ["Al", 0.9874, 0.7387, 0.7339], ["Al", 0.217, 0.588, 0.7872], ["N", 0.7199, 0.6923, 0.8211], ["Al", 0.1314, 0.8646, 0.6596], ["Al", 0.7685, 0.4423, 0.548], ["Al", 0.7206, 0.7865, 0.8658], ["N", 0.1712, 0.1967, 0.8213], ["Al", 0.2041, 0.5054, 0.5719], ["N", 0.2758, 0.9514, 0.7778], ["N", 0.7294, 0.8257, 0.6636], ["Al", 0.2342, 0.9452, 0.4934], ["Al", 0.2048, 0.2253, 0.5126], ["Al", 0.0951, 0.6043, 0.4964], ["N", 0.9291, 0.0779, 0.8186], ["N", 0.8539, 0.7671, 0.5923], ["Al", 0.4681, 0.9106, 0.859], ["Al", 0.5441, 0.8139, 0.5596], ["Al", 0.3257, 0.8013, 0.789], ["N", 0.6975, 0.8471, 0.5358], ["N", 0.7573, 0.1932, 0.8838], ["N", 0.9649, 0.5592, 0.9157], ["N", 0.9498, 0.2013, 0.6903], ["Al", 0.5781, 0.9571, 0.785], ["N", 0.0528, 0.8097, 0.9527], ["N", 0.9501, 0.1978, 0.6005], ["N", 0.6946, 0.4943, 0.9536], ["Al", 0.3926, 0.9012, 0.6658], ["Al", 0.9492, 0.4684, 0.8677], ["N", 0.0584, 0.9574, 0.4828], ["N", 0.5345, 0.4364, 0.6244], ["Al", 0.2117, 0.8002, 0.8652], ["Al", 0.8733, 0.5403, 0.6828], ["N", 0.0923, 0.0892, 0.9806], ["Al", 0.9139, 0.2124, 0.8998], ["N", 0.9726, 0.4456, 0.65], ["Al", 0.4987, 0.1714, 0.8405], ["Al", 0.9459, 0.3506, 0.4959], ["Al", 0.4772, 0.8186, 0.4759], ["N", 0.7986, 0.0765, 0.5055], ["N", 0.7101, 0.5902, 0.5247], ["N", 0.7037, 0.0748, 0.6851], ["N", 0.1339, 0.6442, 0.4448], ["N", 0.7929, 0.9236, 0.8567], ["Al", 0.0715, 0.5772, 0.6489], ["Al", 0.038, 0.7223, 0.8208], ["Al", 0.9587, 0.0716, 0.5131], ["Al", 0.8077, 0.9231, 0.5692], ["N", 0.249, 0.1842, 0.909], ["Al", 0.4454, 0.0594, 0.5215], ["N", 0.9309, 0.4049, 0.5474], ["Al", 0.2639, 0.0572, 0.82], ["Al", 0.5649, 0.6838, 0.7998], ["Al", 0.9361, 0.4777, 0.5968], ["N", 0.4824, 0.8371, 0.8074], ["O", 0.0147, 0.4756, 0.4731], ["Al", 0.0125, 0.2219, 0.8166], ["Al", 0.6496, 0.8428, 0.9327], ["N", 0.5289, 0.2703, 0.939], ["N", 0.4527, 0.735, 0.672], ["N", 0.1896, 0.3285, 0.5643], ["Al", 0.452, 0.3049, 0.6347], ["N", 0.356, 0.355, 0.9775], ["Al", 0.5238, 0.0591, 0.5993], ["N", 0.2889, 0.3055, 0.6471], ["N", 0.7913, 0.733, 0.9139], ["N", 0.7078, 0.5687, 0.6739], ["N", 0.6644, 0.0009, 0.9488], ["N", 0.45, 0.9554, 0.5656], ["N", 0.3259, 0.6744, 0.7526], ["N", 0.2937, 0.4029, 0.8843], ["N", 0.71, 0.041, 0.5975], ["Al", 0.1086, 0.1571, 0.9311], ["N", 0.2172, 0.8488, 0.5409], ["N", 0.9906, 0.0646, 0.9068], ["N", 0.328, 0.6096, 0.5918], ["N", 0.8457, 0.4783, 0.7347], ["N", 0.8127, 0.8564, 0.4592], ["Al", 0.5448, 0.0906, 0.6903], ["N", 0.5333, 0.057, 0.7433], ["Al", 0.4799, 0.549, 0.5903], ["N", 0.6144, 0.7364, 0.4612], ["Al", 0.0484, 0.4496, 0.9418], ["N", 0.0366, 0.2151, 0.5102], ["N", 0.7001, 0.2948, 0.559], ["Al", 0.7795, 0.2116, 0.6906], ["N", 0.0864, 0.6052, 0.7521], ["Al", 0.6916, 0.4464, 0.6361], ["N", 0.8259, 0.7123, 0.7388], ["N", 0.88, 0.9163, 0.9851], ["N", 0.2754, 0.4402, 0.7934], ["Al", 0.5693, 0.4319, 0.9286], ["N", 0.6243, 0.0999, 0.8143], ["N", 0.3143, 0.0308, 0.7014], ["Al", 0.3806, 0.056, 0.7546], ["N", 0.5792, 0.6341, 0.7484], ["Al", 0.7661, 0.0725, 0.84], ["N", 0.4847, 0.0692, 0.885], ["N", 0.4505, 0.2076, 0.5902], ["Al", 0.7731, 0.2002, 0.5991], ["Al", 0.7681, 0.8423, 0.7165], ["Al", 0.7477, 0.0446, 0.7369], ["Al", 0.9498, 0.9567, 0.8612], ["Al", 0.9764, 0.6892, 0.5703], ["N", 0.526, 0.3391, 0.7645], ["N", 0.9691, 0.8248, 0.7864], ["Al", 0.9361, 0.2907, 0.6469], ["Al", 0.2705, 0.4249, 0.6874], ["Al", 0.715, 0.3351, 0.8596], ["N", 0.5463, 0.3315, 0.8542], ["N", 0.1857, 0.5105, 0.9551], ["Al", 0.5026, 0.3599, 0.7135], ["N", 0.4783, 0.4581, 0.542], ["N", 0.2174, 0.583, 0.6718], ["N", 0.9649, 0.9704, 0.5576], ["Al", 0.7206, 0.5929, 0.7295], ["N", 0.0662, 0.5794, 0.5936], ["N", 0.743, 0.21, 0.745], ["N", 0.0399, 0.8104, 0.8702], ["N", 0.5409, 0.7552, 0.9594], ["N", 0.966, 0.6803, 0.6725], ["N", 0.0111, 0.3133, 0.8675], ["Al", 0.2134, 0.8083, 0.9433], ["N", 0.3821, 0.1592, 0.7999], ["Al", 0.5955, 0.1915, 0.7683], ["N", 0.074, 0.0654, 0.7396], ["Al", 0.9923, 0.9724, 0.9517], ["N", 0.461, 0.7263, 0.5225], ["Al", 0.2792, 0.9414, 0.5828], ["N", 0.7072, 0.9041, 0.7638], ["N", 0.2207, 0.2822, 0.7259], ["N", 0.2764, 0.3338, 0.4804], ["N", 0.7443, 0.3977, 0.8072], ["N", 0.2757, 0.9506, 0.9507], ["Al", 0.7065, 0.9543, 0.4946], ["N", 0.32, 0.846, 0.4595], ["N", 0.5646, 0.8092, 0.886], ["N", 0.2323, 0.5662, 0.5214], ["N", 0.5447, 0.9767, 0.4809], ["Al", 0.8848, 0.7962, 0.6451], ["Al", 0.5491, 0.5852, 0.5089], ["N", 0.4621, 0.5389, 0.9092], ["Al", 0.7941, 0.5692, 0.9191], ["N", 0.7824, 0.4729, 0.8766], ["Al", 0.4693, 0.7027, 0.9141], ["Al", 0.8057, 0.7916, 0.7871], ["Al", 0.3519, 0.3008, 0.9255], ["N", 0.2075, 0.7166, 0.8201], ["N", 0.8793, 0.9607, 0.724], ["N", 0.0074, 0.2894, 0.9478], ["N", 0.5149, 0.9897, 0.6485], ["Al", 0.7186, 0.2111, 0.5133], ["N", 0.9567, 0.5632, 0.8221], ["Al", 0.3494, 0.4611, 0.5042], ["Al", 0.2919, 0.5443, 0.9152], ["Al", 0.9763, 0.0411, 0.6933], ["Al", 0.9654, 0.9832, 0.7716], ["Al", 0.0548, 0.8608, 0.5286]]}, "definitions": "The barrier for holes is the channel's valence edge less the insulator's, and that for electrons is the insulator's conduction edge less the channel's. By our own rule, the glass's valence edge passes over one filled level for every 20 anions, which in oxides usually puts it 0.2 to 0.7 eV under the highest, and with nitrogen can put it further. Its conduction edge passes over up to as many empty levels that are spread over fewer than ten atoms.", "notes_on_the_results": {"caveats": ["The channel has next to no gap in this calculation, and any that the real one has would lower the barrier for electrons."], "why_null": "Most of this design's stacks have no gap, so charge can cross their interfaces and pin the line-up. The mean barriers are left null, as are those of each stack with no gap."}, "run_times": ["r²SCAN and HSE06 on the channel's crystal in our DFT code (8 atoms): 55 s on 16 vCPUs (Intel Xeon).", "melt, quench and vibrations of the glass with PET-MAD, 6 runs (142 atoms): 3,089 to 3,964 s each on 4 vCPUs (AMD EPYC).", "r²SCAN relaxation of the glass in our DFT code, 6 runs (142 atoms): 77 to 174 s each on 16 vCPUs (AMD EPYC, Intel Xeon).", "levels of the glass in our DFT code, once with HSE06 and twice with dielectric-dependent PBE0, 6 runs (142 atoms): 147 to 551 s each on 16 vCPUs (AMD EPYC, Intel Xeon).", "melt and quench of the insulator on the channel with PET-MAD, 10 runs (289 atoms): 606 to 1,936 s each on 16 vCPUs (AMD EPYC, Intel Xeon).", "r²SCAN relaxation of the stack in our DFT code, 10 runs (289 atoms): 290 to 806 s each on 16 vCPUs (AMD EPYC, Intel Xeon)."]}